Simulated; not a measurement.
{"formula": "CoPdO4", "space_group": "P2_1/c", "property": "magnetic ground state among collinear orders", "method": {"name": "r²SCAN+U (U = 2.3 eV on Co)", "program": "dft", "known_error": "On oxides and halides with a U in our tests, it told rightly whether a magnet has a net moment or is an antiferromagnet in 158 of 184, missed measured ordered moments by 0.3 μB on average, and gave an order to 10 of 11 that really have none. Its competing phases and elements may have used any of our builds. Put on one zero, their energies agreed within 0.13 meV per atom in nine of ten, but about one magnetic run in fifty ended in another state."}, "notes": ["The moments are spins alone, and a site's is that within a sphere whose radius is about 0.4 of its atom's shortest bond.", "A label such as O1 counts that element's sites, in the structure's order."], "caution": "Some of these results are doubtful; see the notes after them.", "structure": {"cell": {"a": 5.177, "b": 4.516, "c": 5.174, "beta": 110.26}, "sites": [["Co", "2a", 0, 0, 0], ["Pd", "2d", 0.5, 0, 0.5], ["O", "4e", 0.1219, 0.1669, 0.3561], ["O", "4e", 0.3578, 0.6446, 0.6201]], "relaxed_in": "r²SCAN+U (U = 2.3 eV on Co)", "starting_structure": "a calculated one from the Alexandria database"}, "values": {"magnetic_order": "ferromagnetic", "kind_of_order_is_decided_in_this_method": true, "net_moment_μB_per_formula_unit": 1.0, "magnetisation_T": 0.21, "site_moments_μB": {"Co": 0.28, "Pd": 0.1, "O1": 0.21, "O2": 0.07}, "spin_polarisation_at_fermi_level_percent": -100, "whole_band_gap_of_the_insulating_spin_eV": 0.93, "list_of_orders": [{"order": "parallel spins", "energy_meV_per_magnetic_atom": 0}, {"order": "spins opposed in none of the Co–O1 pairs at 1.88 Å, none of the O1–O1 pairs at 2.63 Å, none of the Co–Co pairs at 3.43 Å and all of the O1–O1 pairs at 3.97 Å", "energy_meV_per_magnetic_atom": 28}, {"order": "spins opposed in 1/3 of the Co–O1 pairs at 1.88 Å, none of the O1–O1 pairs at 2.63 Å and none at 3.97 Å (0.6 to 1.0 μB on only half of the Co and 0.2 μB on only 3/4 of the O)", "energy_meV_per_magnetic_atom": 40}]}, "ground_state": {"method": "r²SCAN+U", "program": "dft", "energy_above_hull_meV_per_atom": 99}, "notes_on_the_results": {"notes": ["By their coarse meshes of k-points, the list's energies can be several meV off.", "The polarisation is averaged over about 0.1 eV, and is negative since it favours the minority spin.", "This is the lowest state found from 15 collinear starts. The list's distances and energies, per Co, are from rougher runs with fewer k-points, on the structure relaxed from parallel spins. With the two compared states relaxed and with the full k-points, the best other state lies 18.6 meV per Co higher. The list leaves out further states, from +51 up.", "The electrons with a U may settle in several states, and this is the lowest that a search found in this cell.", "It is a half-metal, with its gap in the majority spin.", "The crystal comes out as a metal with its U, which suits insulators: a U favours moments, and an order of charges or orbitals that would open a gap can be missed."]}}